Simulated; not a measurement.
{"formula": "LaMn2Ir3", "space_group": "P6/mmm", "property": "optical response and colour of a metal", "method": {"name": "r²SCAN", "program": "dft", "known_error": "In our tests on 21 metals, its reflectance near 633 nm missed the measured one by 4 percentage points in the median, but by 19 to 28 in copper, TiN and AuAl₂, and in an earlier test by 38 in VN."}, "notes": ["The spectrum is that of independent particles, without local fields or spin–orbit coupling. The free electrons' damping isn't calculated, but taken as 0.1 eV. The transitions between bands are smeared by 0.1 eV, and their lifetimes, which would smooth peaks and dips, are left out.", "A reflectance is a flat surface's at normal incidence, and the colour is that of its mirror reflection in daylight. They and ε are means over polarisations. The film is free-standing and has that mean ε, and the sunlight is AM1.5G. The sphere is far smaller than the wavelength, and a value for a range is a mean over photon energy.", "These are the figures of the magnetic order that is given, and can change much with that order. The plasma energy and colour can be far off if the moments are false. r²SCAN misplaces the f levels of La, so the transitions from or to them are unreliable.", "The lowest plasmon is taken as the first energy at which ε₁ rises through zero with an ε₂ under 2, or under 5 if that zero is sharp. The strongest peak of energy loss can lie far higher. Over 8 eV ε₁ often grazes zero, so the plasmon can be many eV wide, and another zero could have counted. Its energy hasn't been tested against measurement.", "The remaining notes are on the crystal's structure and ground state.", "r²SCAN can give a metal moments that are too large, or that the real one lacks, and can choose the wrong order.", "r²SCAN's large moments on Mn made several metals' volumes over 5% too large in our tests."], "structure": {"cell": {"a": 5.478, "c": 4.036}, "sites": [["La", "1a", 0, 0, 0], ["Mn", "2c", "1/3", "2/3", 0], ["Ir", "3g", 0.5, 0, 0.5]], "relaxed_in": "r²SCAN", "starting_structure": "a calculated one from the Alexandria database"}, "values": {"unscreened_plasma_energy_of_free_electrons_eV": 4.18, "least_unscreened_plasma_energy_over_polarisations_eV": 3.69, "polarisation_of_plasmon_and_onset": "along c", "lowest_plasmon_eV": 10.12, "interband_onset_eV": null, "reflectance_percent": {"450 nm": 55, "550 nm": 62, "633 nm": 63, "650 nm": 64}, "permittivity_at_633_nm": {"ε1": -6.8, "ε2": 28}, "interband_ε2": {"0.5 eV": 70, "0.75 eV": 51, "1 eV": 50, "1.25 eV": 42, "1.5 eV": 36, "2 eV": 27, "3 eV": 16, "5 eV": 7.5}, "plasmonic_quality_−ε1/ε2_at_633_nm": 0.24, "colour_CIELAB": {"L*": 82, "a*": 0, "b*": 6, "C*": 6}, "sunlight_absorbed_by_an_opaque_piece_percent": 37, "daylight_through_a_10_nm_film_percent": 19, "width_of_hyperbolic_range_eV": 0.0, "absorption_of_a_small_sphere_in_water_um2_per_um3": {"400 to 700 nm": 13, "700 to 1350 nm": 3.7}, "mean_interband_ε2_from_800_to_2500_nm": 48}, "ground_state": {"method": "r²SCAN", "program": "dft", "energy_above_hull_meV_per_atom": 55, "magnetic_order": "ferromagnetic"}, "notes_on_the_results": {"notes": ["The free electrons' plasma energy is 4.18 eV (3.7 across c and 5.0 along c). The plasmon is given for light polarised along c, where the crystal conducts best. That polarisation's ε₁ first rises through zero at 0.99 eV, but with an ε₂ of 39 that is too damped to count as a plasmon. The lowest zero that is sharp, or has little loss, is the plasmon at 10.12 eV.", "For light polarised along c, the ε₂ of the transitions between bands is already over 1 at 0.3 eV, the lowest energy that is looked at, so no onset is given. A clear window, in which it stays under 1 just above the plasmon, is looked for only where the plasmon lies under 5 eV.", "At 633 nm, depending on the polarisation, it reflects 60% across c and 69% along c, a contrast of 9 points.", "The absorption of a small sphere of it in water has no strong, clear peak between 0.5 and 5 eV, but rises to 71 μm² per μm³ by 5 eV. The sphere's plasmon needs ε₁ near −3.5 and a small ε₂.", "From 1.05 eV to 1.57 eV, ε₁ is negative for one polarisation and positive for another, and that is the widest of several such stretches. But to count as hyperbolic it has to be larger in size than ε₂ in both, and no such range is 0.05 eV wide. Within that stretch it comes nearest at 1.24 eV, where ε is −9.5 + 44i across c and 8.7 + 42i along c."]}, "run_times": {"this_property": ["r²SCAN single point with independent-particle optics (6 atoms, 1,200 k-points, 120 bands, k·p interpolation between the k-points, spin-polarised): 2.4 min on 4 vCPUs (AMD EPYC)."]}}